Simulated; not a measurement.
{"material": "amorphous SiO₂/largely crystalline HfO₂ with an oxide layer of 50% Be and 50% C, at 3.6×10¹⁴ cations/cm²", "family": "thinner and thicker dipole layers between amorphous silica and largely crystalline hafnia", "design": {"dopant": "Be", "codopant": "C", "share": 50, "cations": 4}, "added_cations_1e14_per_cm2": {"Be": 1.81, "C": 1.81}, "method": "Learned potentials made this structure. NEP89 quenched the two films, and PET-MAD relaxed them, and then, with every mass set to 25 u, melted the middle of the stack at 5000 K, held it at 3200 K for 4.5 ps, cooled it to 1400 K in 9 ps and then to 100 K, and relaxed it. r²SCAN at 500 eV (PAW, Γ point, dipole correction) then relaxed it for up to 12 steps, towards 0.12 eV/Å. Atoms tagged 0 stayed where the potentials put them, and those tagged 2 moved as one body. The undoped stacks' and crystalline oxides' values were calculated beforehand in the DFT code, with the same PAW files. A threshold shift is the vacuum step of a blank, which is the same stack with a layer of HfO₂, less this stack's. In trials with C alone, at eight cations a cell, no chain of bonds joined the silica to the hafnia in 12 of 16 cells. The shift of such a cell is that of two separate faces with the oxide between them, and not of a bonded gate stack. About half of the carbon was free CO₂. The blank's layer has as many cations as this one. What HSE06 adds to the blank is taken from a blank with eight. No cell was tested for whether bonds still join the silica to the hafnia.", "check_against_measurements": "At this dose the method failed its check. With La, Al and Y, mean shifts from the blank were 0.165 V off, where predicting no shift gives 0.166, though the three came out in the measured order. From the stack with no layer, which wasn't the check's zero, they were 0.05 V off. The measured values were interpolated or scaled from other doses, and the other elements and quantities are unchecked at this one. No measured shift was compared for Be. No measured shift was compared for C.", "limits": "There is no silicon channel, gate metal or fixed charge, and the layer was put at the interface by hand. The potentials have no explicit long-range electrostatics. PET-MAD's energies favour large dipoles more than r²SCAN's do, so it probably exaggerates differences between layers. The slab's free faces can set its gap. The melt's height is fixed by an assumed volume for each oxide, which the added thickness mostly repeats.", "note": "This is one small glass. Its step scatters from glass to glass by 0.6 to 1.2 V, depending on the layer, so only the mean of many is a prediction. A state's shares are as the DFT code divides it among the atoms, and another division would give other shares.", "zero_of_the_shifts": "The blank only adds HfO₂ to HfO₂, which should shift nothing, yet its vacuum step lies 0.21 ± 0.05 V from that of the stack with no layer, for an unknown cause. So the zero of these shifts is unsure by about that much, and those from the blank were mostly more negative than the measured ones. This layer's mean shift is negative from the blank and positive from the stack with no layer, so the calculation doesn't show which way it moves a threshold.", "threshold_shift_of_all_cells_V": {"mean": -0.078, "standard_error": 0.097, "cells": 120, "mean_from_the_stack_with_no_layer": 0.145}, "r2SCAN": {"vacuum_step_hafnia_less_silica_eV": -0.832, "slab_gap_eV": 3.711, "highest_filled_state_shares": {"O": 0.95, "Si": 0.02, "Hf": 0.01, "C": 0.0, "Be": 0.02}, "lowest_empty_state_shares": {"O": 0.41, "Si": 0.0, "Hf": 0.58, "C": 0.0, "Be": 0.0}, "threshold_shift_V": -0.582, "largest_force_left_eV_per_angstrom": 0.09, "dopants": {"Be": {"effective_coordination_number": 2.91, "oxygen_bond_angstrom": 1.528, "share_of_its_oxygens_on_Si": 0.67, "share_of_its_oxygens_on_Hf": 0.33}, "C": {"effective_coordination_number": 2.44, "oxygen_bond_angstrom": 1.217, "share_of_its_oxygens_on_Si": 0.0, "share_of_its_oxygens_on_Hf": 0.6}}, "Si_O_Si_bridges": 41, "oxygens_on_one_Si": 13, "O_O_bonds": 0}, "structure_from_the_learned_potentials": {"cell_angstrom": [10.5, 10.5, 28.0], "elements": "O O O O O Si Si Si Si O Si Si O O O O O O O O Si Si O O Si Si O O O O Si O O Si Si O O Si O O Si Si Si Si O Si O O O O O O Si Si O O O Si O O O O O Si O O O O O Si O O Hf O Hf Hf Hf Hf O O O O O O O O O O O Hf O O O O O O O O O O O O O O Hf Hf Hf O O O O O Hf Hf Hf O O O O O Hf Hf Hf Hf Hf Hf O Hf O Hf Hf O O O O O Hf Hf O O Hf O O O C O C Be O O O O Be O", "tags": "0110100111100100111001010110001111000011111110111000011100000000001110012211112111212112212221211212122112122121212112121221222211221111212221121111111111", "positions_angstrom": [[1.5, 6.109, 8.801], [10.145, 1.77, 12.313], [1.412, 7.114, 14.457], [9.453, 1.032, 5.474], [8.142, 7.957, 11.677], [4.208, 8.184, 6.479], [9.647, 2.476, 6.269], [8.854, 6.503, 11.434], [1.905, 9.855, 9.541], [3.294, 9.329, 10.033], [7.414, 4.1, 9.935], [3.072, 6.487, 8.667], [7.533, 4.379, 8.17], [10.152, 3.092, 14.614], [8.498, 3.562, 5.855], [2.8, 2.696, 7.793], [1.881, 0.958, 9.87], [1.937, 2.368, 13.61], [4.888, 8.464, 11.735], [9.347, 2.106, 7.832], [7.524, 4.675, 6.584], [0.372, 1.911, 13.804], [7.769, 8.031, 7.913], [3.809, 3.647, 12.315], [6.704, 9.218, 7.942], [0.34, 7.194, 9.108], [9.366, 5.815, 12.786], [3.265, 4.152, 5.709], [8.193, 6.123, 6.199], [9.105, 8.671, 5.673], [2.622, 3.844, 13.425], [6.155, 4.172, 13.535], [9.494, 0.609, 9.91], [8.529, 9.27, 12.579], [9.963, 10.041, 5.985], [0.976, 9.902, 5.466], [5.645, 8.907, 6.757], [2.952, 1.328, 8.658], [5.029, 0.368, 11.497], [0.256, 0.541, 14.771], [6.629, 4.992, 14.884], [4.045, 7.114, 11.562], [8.972, 1.432, 11.23], [5.264, 4.393, 12.161], [10.104, 6.772, 10.43], [2.338, 2.895, 6.236], [8.118, 0.217, 11.924], [3.864, 6.645, 10.022], [7.957, 5.487, 10.545], [3.351, 7.867, 7.832], [0.69, 3.065, 6.104], [9.98, 10.101, 7.607], [4.397, 5.188, 6.347], [4.789, 10.085, 10.133], [5.907, 9.205, 9.349], [4.994, 5.968, 12.191], [5.934, 4.643, 6.144], [2.359, 10.478, 6.081], [3.961, 5.355, 7.915], [3.424, 9.337, 5.659], [2.252, 0.192, 7.713], [2.692, 1.472, 5.486], [4.458, 0.77, 8.921], [8.807, 7.499, 6.806], [10.143, 7.243, 7.669], [4.354, 6.725, 5.732], [0.836, 8.737, 9.416], [8.251, 2.768, 10.531], [5.963, 3.927, 10.718], [9.003, 0.622, 8.389], [7.481, 0.161, 7.959], [10.112, 9.085, 12.956], [3.907, 5.037, 22.105], [5.057, 3.286, 22.53], [8.454, 9.394, 18.454], [3.018, 1.541, 18.47], [2.857, 6.167, 15.783], [0.141, 8.628, 14.813], [10.307, 3.295, 22.534], [1.211, 10.331, 18.834], [1.373, 4.885, 13.123], [6.741, 3.47, 18.875], [2.615, 3.293, 22.481], [8.166, 4.619, 15.202], [5.378, 5.037, 20.716], [9.753, 3.948, 18.157], [3.144, 5.114, 17.534], [5.377, 8.539, 20.714], [10.304, 10.294, 22.529], [5.341, 8.489, 18.067], [7.862, 10.293, 22.48], [7.904, 8.542, 20.522], [5.378, 1.54, 20.711], [1.619, 3.12, 18.956], [2.612, 10.29, 22.477], [5.765, 4.7, 16.268], [1.213, 6.857, 18.839], [2.656, 1.545, 20.522], [0.938, 5.331, 16.211], [2.655, 8.544, 20.517], [7.747, 9.25, 14.003], [5.054, 10.289, 22.527], [5.052, 6.787, 22.529], [1.97, 1.552, 16.815], [9.995, 5.099, 14.551], [1.243, 10.295, 21.004], [8.482, 2.62, 18.581], [7.906, 5.041, 20.524], [10.303, 6.792, 22.53], [3.862, 9.968, 18.43], [7.86, 6.796, 22.48], [3.629, 7.604, 17.319], [6.496, 3.289, 21.004], [7.606, 8.008, 15.494], [1.246, 3.296, 21.006], [9.29, 0.8, 18.154], [5.637, 6.653, 18.867], [7.907, 1.545, 20.523], [6.678, 10.115, 18.824], [7.864, 3.293, 22.481], [0.424, 0.409, 16.866], [3.905, 8.538, 22.102], [9.155, 8.542, 22.108], [5.113, 4.681, 18.107], [6.492, 6.789, 21.005], [9.158, 5.042, 22.108], [2.611, 6.794, 22.473], [3.91, 1.539, 22.105], [1.37, 9.113, 16.502], [1.131, 4.88, 18.158], [6.494, 10.29, 21.004], [0.127, 8.544, 20.718], [3.339, 4.63, 14.685], [4.372, 2.844, 18.281], [4.8, 9.743, 14.104], [6.553, 6.595, 14.697], [9.159, 1.544, 22.109], [2.232, 8.608, 18.315], [0.128, 1.548, 20.718], [2.656, 5.039, 20.52], [1.241, 6.793, 21.001], [9.38, 7.116, 15.201], [3.987, 7.774, 14.784], [0.126, 5.043, 20.716], [7.49, 1.958, 15.421], [9.286, 9.377, 16.51], [4.724, 8.776, 14.912], [4.921, 9.746, 12.533], [7.639, 2.15, 16.565], [2.561, 7.183, 12.134], [7.295, 1.712, 14.324], [7.374, 8.015, 17.549], [1.712, 6.423, 13.043], [5.555, 8.872, 15.979]]}, "structure_after_r2SCAN": {"cell_angstrom": [10.5, 10.5, 28.0], "elements": "O O O O O Si Si Si Si O Si Si O O O O O O O O Si Si O O Si Si O O O O Si O O Si Si O O Si O O Si Si Si Si O Si O O O O O O Si Si O O O Si O O O O O Si O O O O O Si O O Hf O Hf Hf Hf Hf O O O O O O O O O O O Hf O O O O O O O O O O O O O O Hf Hf Hf O O O O O Hf Hf Hf O O O O O Hf Hf Hf Hf Hf Hf O Hf O Hf Hf O O O O O Hf Hf O O Hf O O O C O C Be O O O O Be O", "tags": "0110100111100100111001010110001111000011111110111000011100000000001110012211112111212112212221211212122112122121212112121221222211221111212221121111111111", "positions_angstrom": [[1.5, 6.109, 8.801], [9.916, 1.871, 12.214], [1.142, 7.144, 14.199], [9.453, 1.032, 5.474], [7.946, 8.01, 11.398], [4.208, 8.184, 6.479], [9.647, 2.476, 6.269], [8.677, 6.558, 11.282], [1.888, 9.856, 9.526], [3.28, 9.324, 9.998], [7.283, 4.112, 9.858], [3.072, 6.487, 8.667], [7.533, 4.379, 8.17], [9.988, 3.139, 14.531], [8.498, 3.562, 5.855], [2.8, 2.696, 7.793], [1.868, 0.957, 9.858], [1.733, 2.405, 13.409], [4.805, 8.47, 11.776], [9.347, 2.106, 7.832], [7.524, 4.675, 6.584], [0.175, 1.973, 13.667], [7.769, 8.031, 7.913], [3.579, 3.697, 12.085], [6.704, 9.218, 7.942], [0.331, 7.189, 9.108], [9.115, 5.904, 12.668], [3.265, 4.152, 5.709], [8.193, 6.123, 6.199], [9.105, 8.671, 5.673], [2.383, 3.887, 13.192], [5.92, 4.084, 13.413], [9.484, 0.627, 9.902], [8.256, 9.3, 12.356], [9.963, 10.041, 5.985], [0.976, 9.902, 5.466], [5.645, 8.907, 6.757], [2.952, 1.328, 8.658], [4.961, 0.392, 11.464], [0.019, 0.568, 14.531], [6.384, 5.007, 14.7], [3.968, 7.133, 11.532], [8.799, 1.465, 11.131], [5.071, 4.381, 12.029], [10.016, 6.746, 10.374], [2.338, 2.895, 6.236], [7.883, 0.26, 11.723], [3.913, 6.668, 9.983], [7.795, 5.512, 10.441], [3.351, 7.867, 7.832], [0.69, 3.065, 6.104], [9.98, 10.101, 7.607], [4.397, 5.188, 6.347], [4.769, 10.09, 10.106], [5.896, 9.204, 9.346], [4.87, 5.959, 12.173], [5.934, 4.643, 6.144], [2.359, 10.478, 6.081], [3.961, 5.355, 7.915], [3.424, 9.337, 5.659], [2.252, 0.192, 7.713], [2.692, 1.472, 5.486], [4.458, 0.77, 8.921], [8.807, 7.499, 6.806], [10.143, 7.243, 7.669], [4.354, 6.725, 5.732], [0.819, 8.73, 9.436], [8.088, 2.768, 10.411], [5.813, 3.946, 10.604], [9.003, 0.622, 8.389], [7.481, 0.161, 7.959], [9.825, 9.126, 12.766], [3.554, 5.142, 21.805], [4.704, 3.391, 22.23], [8.133, 9.499, 18.176], [2.704, 1.633, 18.18], [2.59, 6.215, 15.543], [-0.112, 8.656, 14.6], [9.954, 3.401, 22.234], [0.851, 10.413, 18.55], [1.126, 4.907, 12.872], [6.4, 3.586, 18.592], [2.262, 3.398, 22.18], [7.918, 4.625, 15.034], [5.025, 5.142, 20.416], [9.406, 4.058, 17.868], [2.827, 5.215, 17.301], [5.024, 8.644, 20.413], [9.951, 10.4, 22.228], [5.035, 8.586, 17.821], [7.509, 10.398, 22.179], [7.551, 8.648, 20.222], [5.025, 1.645, 20.411], [1.279, 3.209, 18.659], [2.26, 10.395, 22.176], [5.463, 4.812, 16.053], [0.872, 6.973, 18.557], [2.304, 1.65, 20.221], [0.66, 5.422, 15.976], [2.302, 8.649, 20.216], [7.392, 9.242, 13.726], [4.701, 10.394, 22.226], [4.699, 6.892, 22.228], [1.666, 1.624, 16.527], [9.746, 5.146, 14.395], [0.89, 10.4, 20.703], [8.13, 2.732, 18.246], [7.553, 5.146, 20.224], [9.95, 6.897, 22.23], [3.527, 10.076, 18.152], [7.508, 6.901, 22.179], [3.329, 7.69, 17.077], [6.143, 3.394, 20.704], [7.336, 8.04, 15.263], [0.893, 3.401, 20.705], [8.939, 0.924, 17.823], [5.344, 6.757, 18.601], [7.554, 1.65, 20.223], [6.354, 10.229, 18.53], [7.511, 3.398, 22.181], [0.112, 0.5, 16.604], [3.552, 8.643, 21.802], [8.802, 8.647, 21.807], [4.791, 4.78, 17.88], [6.139, 6.894, 20.704], [8.806, 5.147, 21.808], [2.258, 6.899, 22.172], [3.557, 1.644, 21.804], [1.084, 9.196, 16.237], [0.81, 4.98, 17.916], [6.141, 10.396, 20.704], [-0.226, 8.649, 20.417], [3.074, 4.674, 14.458], [4.035, 2.95, 18.012], [4.375, 9.86, 13.998], [6.346, 6.601, 14.456], [8.806, 1.65, 21.808], [1.921, 8.703, 18.033], [-0.224, 1.653, 20.417], [2.303, 5.144, 20.219], [0.888, 6.898, 20.701], [9.12, 7.163, 15.038], [3.734, 7.794, 14.55], [-0.226, 5.148, 20.415], [7.268, 1.985, 15.136], [8.989, 9.45, 16.246], [4.405, 8.832, 14.733], [4.766, 9.794, 12.49], [7.15, 2.219, 16.283], [2.432, 7.162, 11.96], [7.315, 1.688, 14.035], [7.077, 8.105, 17.313], [1.478, 6.441, 12.806], [5.28, 8.896, 15.751]]}, "run_times": ["melt and quench of 2 cells with the learned potential PET-MAD, 64 runs (154 atoms): 2,190 to 4,213 s each on 4 vCPUs (AMD EPYC, Intel Xeon).", "r²SCAN relaxation, 121 runs (154 atoms): 111 to 4,008 s each on 16 vCPUs (AMD EPYC, Intel Xeon).", "HSE06 single point, 4 runs (154 atoms): 328 to 388 s each on 16 vCPUs (AMD EPYC)."]}